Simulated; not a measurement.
{"material": "amorphous SiO₂/largely crystalline HfO₂ with an oxide layer of 75% Ge and 25% Be", "family": "dipole layers between amorphous silica and largely crystalline hafnia", "design": {"dopant": "Ge", "codopant": "Be", "share": 25}, "added_cations_1e14_per_cm2": {"Be": 1.81, "Ge": 5.44}, "method": "Learned potentials made this structure. NEP89 quenched the two films, and PET-MAD relaxed them, and then, with every mass set to 25 u, melted the middle of the stack at 5000 K, held it at 3200 K for 4.5 ps, cooled it to 1400 K in 9 ps and then to 100 K, and relaxed it. r²SCAN at 500 eV (PAW, Γ point, dipole correction) then relaxed it for up to 12 steps, towards 0.12 eV/Å. Atoms tagged 0 stayed where the potentials put them, and those tagged 2 moved as one body. The undoped stacks' and crystalline oxides' values were calculated beforehand in the DFT code, with the same PAW files. A threshold shift is the vacuum step of a blank, which is the same stack with a layer of HfO₂, less this stack's.", "check_against_measurements": "This method missed its check: for six elements, differences between mean shifts were 0.32 V off, where 0.25 was allowed and predicting no change gives 0.44. That supports a large change's direction, and not its size. The other quantities are unchecked. No measured shift was compared for Be. No measured shift was compared for Ge.", "limits": "There is no silicon channel, gate metal or fixed charge, and the layer was put at the interface by hand. The potentials have no explicit long-range electrostatics. PET-MAD's energies favour large dipoles more than r²SCAN's do, so it probably exaggerates differences between layers. The slab's free faces can set its gap. The melt's height is fixed by an assumed volume for each oxide, which the added thickness mostly repeats.", "note": "This is one small glass. Its step scatters from glass to glass by 0.6 to 1.2 V, depending on the layer, so only the mean of many is a prediction. A state's shares are as the DFT code divides it among the atoms, and another division would give other shares.", "zero_of_the_shifts": "The blank only adds HfO₂ to HfO₂, which should shift nothing, yet its vacuum step lies 0.26 ± 0.05 V from that of the stack with no layer, for an unknown cause. So the zero of these shifts is unsure by about that much, and those from the blank were mostly more negative than the measured ones. This layer's mean shift is negative from the blank and positive from the stack with no layer, so the calculation doesn't show which way it moves a threshold.", "threshold_shift_of_all_cells_V": {"mean": -0.013, "standard_error": 0.083, "cells": 125, "mean_from_the_stack_with_no_layer": 0.26}, "r2SCAN": {"vacuum_step_hafnia_less_silica_eV": -2.31, "slab_gap_eV": 3.665, "highest_filled_state_shares": {"Si": 0.04, "O": 0.96, "Hf": 0.0, "Ge": 0.0, "Be": 0.0}, "lowest_empty_state_shares": {"Si": 0.0, "O": 0.52, "Hf": 0.21, "Ge": 0.27, "Be": 0.0}, "threshold_shift_V": 0.478, "largest_force_left_eV_per_angstrom": 0.099, "dopants": {"Be": {"effective_coordination_number": 3.14, "oxygen_bond_angstrom": 1.59, "share_of_its_oxygens_on_Si": 0.57, "share_of_its_oxygens_on_Hf": 0.71}, "Ge": {"effective_coordination_number": 4.14, "oxygen_bond_angstrom": 1.787, "share_of_its_oxygens_on_Si": 0.2, "share_of_its_oxygens_on_Hf": 0.76}}, "Si_O_Si_bridges": 42, "oxygens_on_one_Si": 12, "O_O_bonds": 0}, "structure_from_the_learned_potentials": {"cell_angstrom": [10.5, 10.5, 29.0], "elements": "Si O O O O Si O Si O O O O O O O O Si O O O O Si Si O Si Si Si Si O O O O O O O O O Si O O O Si Si O O O Si O Si Si Si Si O O Si O O O O O O O Si Si O O Si Si O Si O O Hf O O O Hf O O Hf O Hf Hf Hf O O O Hf Hf Hf O O O O O O O O O O O Hf O Hf Hf O O O Hf Hf O Hf O Hf O O O O O Hf Hf O O O O O Hf O O O O Hf Hf O Hf O O O O O O O Hf Hf O Ge O O Ge Ge O O O Ge O Ge O O Ge O O Be Be O O O", "tags": "1111100110011010000000000111011101111111110010011001101101101011000000012121111111212112121212121221222211211111112122222122211122122111222212221111111111111111111111", "positions_angstrom": [[0.926, 9.557, 11.51], [6.995, 3.294, 10.331], [4.151, 7.844, 17.788], [5.632, 4.887, 11.881], [3.992, 0.234, 10.372], [8.188, 0.898, 6.892], [1.486, 5.811, 5.244], [3.082, 0.628, 11.676], [0.392, 8.08, 12.001], [5.612, 6.841, 7.24], [10.018, 4.666, 8.503], [9.654, 3.014, 11.439], [0.683, 8.643, 14.587], [2.063, 1.444, 7.863], [8.653, 9.2, 10.502], [3.98, 1.221, 5.915], [5.26, 0.381, 6.486], [0.76, 6.857, 7.559], [5.217, 0.581, 8.086], [10.128, 4.132, 5.996], [8.543, 2.496, 7.219], [6.962, 6.324, 8.039], [1.515, 7.2, 6.153], [6.756, 0.891, 6.08], [4.861, 9.972, 9.194], [2.768, 4.8, 10.356], [0.582, 2.543, 10.778], [8.675, 10.214, 11.768], [9.312, 0.175, 5.918], [1.283, 10.021, 9.979], [9.316, 6.839, 13.86], [1.375, 6.288, 13.69], [3.102, 7.544, 6.366], [2.354, 9.775, 12.247], [4.219, 4.216, 9.843], [1.788, 1.665, 11.471], [6.223, 9.4, 9.824], [5.128, 3.64, 16.017], [10.239, 0.066, 12.006], [0.03, 1.753, 9.454], [6.422, 5.602, 9.373], [5.797, 4.48, 10.369], [1.259, 4.335, 5.957], [4.125, 8.691, 8.501], [2.006, 5.965, 9.508], [7.865, 5.227, 7.173], [2.407, 1.551, 6.233], [6.687, 5.649, 14.093], [0.283, 7.445, 13.506], [0.943, 5.465, 8.38], [9.067, 4.085, 7.252], [7.698, 9.162, 9.198], [3.887, 1.306, 12.885], [0.387, 9.993, 7.782], [5.327, 6.195, 14.876], [6.493, 3.043, 16.624], [1.448, 0.438, 5.537], [7.872, 1.078, 11.453], [2.952, 5.441, 11.797], [7.754, 7.709, 8.471], [1.496, 3.782, 10.334], [8.077, 10.421, 8.238], [8.02, 2.695, 11.466], [2.693, 5.429, 13.36], [0.643, 8.482, 5.6], [5.111, 9.277, 6.161], [0.287, 9.986, 6.159], [4.492, 8.036, 7.044], [2.027, 2.975, 5.499], [0.948, 0.635, 8.784], [1.867, 4.512, 7.46], [8.364, 4.445, 18.452], [8.51, 9.773, 22.218], [3.611, 4.528, 18.334], [4.629, 9.766, 23.704], [5.954, 3.09, 19.488], [9.995, 1.169, 19.541], [3.752, 2.8, 16.314], [6.568, 0.82, 14.629], [2.256, 6.162, 18.316], [8.715, 9.563, 16.029], [4.905, 7.754, 19.651], [0.675, 1.012, 23.315], [10.467, 0.622, 16.21], [7.395, 1.024, 21.935], [9.145, 8.017, 18.175], [3.217, 0.884, 18.345], [5.926, 1.019, 23.329], [7.729, 6.41, 18.39], [3.267, 6.257, 22.224], [6.508, 0.357, 19.217], [1.82, 9.759, 23.742], [8.81, 6.318, 20.139], [4.629, 6.261, 23.706], [3.546, 6.231, 20.118], [1.822, 6.257, 23.743], [0.895, 10.165, 19.753], [7.074, 6.273, 23.756], [1.824, 2.758, 23.742], [0.793, 2.821, 19.923], [4.679, 4.517, 21.741], [0.677, 8.01, 23.32], [4.675, 1.014, 21.743], [0.676, 4.51, 23.318], [2.211, 2.869, 18.414], [6.037, 9.828, 16.896], [4.632, 2.769, 23.698], [5.399, 3.408, 14.385], [3.045, 2.185, 14.451], [10.36, 8.15, 19.714], [2.456, 3.929, 13.884], [4.88, 1.15, 19.66], [7.889, 6.456, 16.432], [10.1, 4.525, 19.6], [9.922, 1.024, 21.731], [3.549, 2.857, 20.11], [9.926, 8.018, 21.736], [4.679, 8.009, 21.746], [9.879, 9.773, 23.689], [5.926, 4.519, 23.331], [8.512, 6.273, 22.224], [6.696, 8.122, 18.96], [7.397, 8.021, 21.938], [7.075, 2.77, 23.751], [7.072, 9.77, 23.748], [8.895, 9.809, 20.055], [7.501, 2.641, 14.886], [1.287, 9.681, 17.045], [2.148, 1.009, 21.927], [9.881, 6.267, 23.697], [8.833, 4.172, 15.075], [8.51, 2.774, 22.22], [3.265, 9.76, 22.225], [1.855, 8.131, 18.935], [7.746, 9.7, 18.037], [1.89, 6.857, 16.481], [9.924, 4.521, 21.735], [2.153, 8.008, 21.934], [7.397, 4.526, 21.94], [2.149, 4.509, 21.929], [0.731, 6.223, 19.719], [9.883, 2.769, 23.691], [5.928, 8.017, 23.333], [3.265, 2.761, 22.22], [1.043, 4.496, 18.001], [2.308, 9.855, 18.736], [3.984, 6.156, 14.015], [5.693, 7.699, 15.268], [4.75, 4.465, 19.755], [8.35, 5.808, 14.899], [8.129, 9.484, 13.12], [3.777, 9.657, 19.996], [8.638, 2.697, 20.09], [4.852, 8.728, 16.383], [5.065, 5.264, 16.197], [1.875, 8.461, 15.857], [9.086, 1.301, 14.819], [1.448, 1.275, 15.045], [7.947, 10.304, 14.65], [7.45, 3.261, 12.896], [8.969, 0.821, 17.832], [6.207, 4.297, 13.12], [7.51, 3.327, 19.162], [3.42, 9.231, 15.496], [0.713, 1.692, 17.716], [5.9, 5.825, 19.396]]}, "structure_after_r2SCAN": {"cell_angstrom": [10.5, 10.5, 29.0], "elements": "Si O O O O Si O Si O O O O O O O O Si O O O O Si Si O Si Si Si Si O O O O O O O O O Si O O O Si Si O O O Si O Si Si Si Si O O Si O O O O O O O Si Si O O Si Si O Si O O Hf O O O Hf O O Hf O Hf Hf Hf O O O Hf Hf Hf O O O O O O O O O O O Hf O Hf Hf O O O Hf Hf O Hf O Hf O O O O O Hf Hf O O O O O Hf O O O O Hf Hf O Hf O O O O O O O Hf Hf O Ge O O Ge Ge O O O Ge O Ge O O Ge O O Be Be O O O", "tags": "1111100110011010000000000111011101111111110010011001101101101011000000012121111111212112121212121221222211211111112122222122211122122111222212221111111111111111111111", "positions_angstrom": [[1.095, 9.657, 11.533], [7.077, 3.329, 10.413], [4.914, 7.94, 17.832], [5.775, 4.935, 11.953], [4.054, 0.286, 10.358], [8.188, 0.898, 6.892], [1.486, 5.811, 5.244], [3.234, 0.754, 11.679], [0.629, 8.197, 12.116], [5.612, 6.841, 7.24], [10.018, 4.666, 8.503], [9.763, 3.054, 11.469], [1.201, 8.87, 14.66], [2.063, 1.444, 7.863], [8.647, 9.238, 10.555], [3.98, 1.221, 5.915], [5.26, 0.381, 6.486], [0.76, 6.857, 7.559], [5.217, 0.581, 8.086], [10.128, 4.132, 5.996], [8.543, 2.496, 7.219], [6.962, 6.324, 8.039], [1.515, 7.2, 6.153], [6.756, 0.891, 6.08], [4.861, 9.972, 9.194], [2.835, 4.907, 10.386], [0.688, 2.593, 10.802], [8.795, 10.267, 11.804], [9.312, 0.175, 5.918], [1.36, 10.038, 9.97], [9.694, 7.119, 14.079], [1.726, 6.463, 13.817], [3.102, 7.544, 6.366], [2.511, 9.918, 12.279], [4.283, 4.25, 9.949], [1.914, 1.727, 11.457], [6.227, 9.395, 9.823], [5.46, 3.98, 16.086], [10.364, 0.141, 11.968], [0.109, 1.799, 9.488], [6.46, 5.608, 9.393], [5.873, 4.514, 10.431], [1.259, 4.335, 5.957], [4.125, 8.691, 8.501], [2.041, 5.984, 9.468], [7.865, 5.227, 7.173], [2.407, 1.551, 6.233], [7.052, 5.799, 14.098], [0.668, 7.651, 13.654], [0.943, 5.465, 8.38], [9.067, 4.085, 7.252], [7.707, 9.166, 9.217], [4.127, 1.48, 12.8], [0.387, 9.993, 7.782], [5.677, 6.481, 14.747], [6.864, 3.453, 16.668], [1.448, 0.438, 5.537], [7.972, 1.13, 11.526], [3.079, 5.724, 11.733], [7.754, 7.709, 8.471], [1.566, 3.889, 10.471], [8.077, 10.421, 8.238], [8.141, 2.741, 11.51], [3.043, 5.693, 13.317], [0.643, 8.482, 5.6], [5.111, 9.277, 6.161], [0.287, 9.986, 6.159], [4.492, 8.036, 7.044], [2.027, 2.975, 5.499], [0.948, 0.635, 8.784], [1.867, 4.512, 7.46], [9.159, 4.757, 18.53], [9.354, 10.093, 22.273], [4.447, 4.817, 18.377], [5.473, 10.086, 23.759], [6.774, 3.39, 19.582], [10.768, 1.487, 19.576], [4.098, 3.125, 16.419], [7.022, 1.036, 14.859], [3.086, 6.486, 18.323], [9.324, 9.862, 16.096], [5.662, 8.07, 19.707], [1.519, 1.332, 23.37], [11.03, 0.97, 16.256], [8.238, 1.344, 21.99], [9.884, 8.271, 18.192], [3.953, 1.177, 18.381], [6.77, 1.339, 23.383], [8.466, 6.7, 18.486], [4.111, 6.577, 22.279], [7.246, 0.664, 19.244], [2.664, 10.079, 23.797], [9.65, 6.645, 20.197], [5.473, 6.581, 23.76], [4.336, 6.548, 20.177], [2.665, 6.576, 23.797], [1.663, 10.482, 19.826], [7.918, 6.593, 23.811], [2.668, 3.078, 23.796], [1.576, 3.132, 19.955], [5.523, 4.837, 21.795], [1.521, 8.33, 23.374], [5.519, 1.334, 21.798], [1.52, 4.829, 23.373], [2.975, 3.17, 18.385], [6.712, 9.906, 16.997], [5.476, 3.089, 23.752], [5.667, 3.563, 14.465], [3.565, 2.467, 14.417], [11.118, 8.441, 19.732], [2.929, 4.178, 13.847], [5.634, 1.454, 19.709], [8.233, 6.691, 16.522], [10.94, 4.847, 19.638], [10.766, 1.344, 21.786], [4.342, 3.164, 20.149], [10.77, 8.338, 21.79], [5.523, 8.329, 21.801], [10.723, 10.093, 23.744], [6.77, 4.839, 23.385], [9.356, 6.593, 22.278], [7.487, 8.417, 19.133], [8.241, 8.341, 21.993], [7.919, 3.09, 23.805], [7.916, 10.09, 23.802], [9.676, 10.098, 20.097], [7.875, 2.888, 14.962], [1.805, 9.999, 17.11], [2.992, 1.329, 21.982], [10.724, 6.587, 23.752], [9.22, 4.406, 15.119], [9.354, 3.094, 22.274], [4.109, 10.08, 22.28], [2.641, 8.459, 18.944], [8.457, 9.968, 18.11], [2.539, 7.176, 16.535], [10.768, 4.841, 21.789], [2.996, 8.328, 21.989], [8.241, 4.846, 21.994], [2.992, 4.829, 21.984], [1.562, 6.544, 19.748], [10.726, 3.089, 23.746], [6.772, 8.336, 23.388], [4.109, 3.081, 22.275], [1.851, 4.821, 18.032], [3.035, 10.182, 18.77], [4.361, 6.486, 13.843], [6.126, 7.968, 15.12], [5.562, 4.745, 19.81], [8.69, 6.03, 14.991], [8.387, 9.651, 13.263], [4.558, 9.971, 20.039], [9.443, 3.014, 20.163], [5.465, 8.909, 16.418], [5.302, 5.601, 16.07], [2.405, 8.78, 15.934], [9.524, 1.595, 14.885], [1.97, 1.568, 15.046], [8.441, 10.562, 14.758], [7.674, 3.365, 12.959], [9.642, 1.138, 17.916], [6.465, 4.411, 13.161], [8.314, 3.644, 19.268], [3.987, 9.563, 15.715], [1.403, 2.019, 17.747], [6.692, 6.126, 19.496]]}, "run_times": ["melt and quench of 2 cells with the learned potential PET-MAD, 64 runs (166 atoms): 2,776 to 7,722 s each on 4 vCPUs (AMD EPYC, Intel Xeon).", "r²SCAN relaxation, 128 runs (166 atoms): 108 to 814 s each on 16 vCPUs (AMD EPYC, Intel Xeon).", "HSE06 single point, 4 runs (166 atoms): 473 to 689 s each on 16 vCPUs (AMD EPYC)."]}